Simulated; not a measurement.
{"formula": "PbSe", "space_group": "Fm-3m", "property": "a dopant's or impurity's charge states, levels and formation energy", "of": {"defect": "Hf on Pb's site"}, "series": ["Guests on Pb's site in PbSe (Fm-3m)", "Hf on Pb's site in different crystals"], "results": {"r²SCAN+rVV10": {"method": {"name": "r²SCAN+rVV10 supercell at one k-point, searched from several starting structures in PBEsol, corrected for its size, and set against HSE06's band edges, with the energies of the states that are stable or nearly so from a larger supercell of 128 atoms at four k-points", "program": "VASP 6.6.1 for the supercells and the alignment of the band edges, and our DFT code for the host's permittivities, gap in HSE06 and competing phases, with our own scripts for the search, the relaxations and the size correction", "known_error": "As it's run here, against 33 measured levels of 4d and 5d metals on a site (21 in Si or Ge), this method was 0.18 eV off on average, or 14% of the gap (35% at worst), and mostly too high, where guessing mid-gap is 26% off. Any that it didn't find in the gap (5) count as at its edge. That passed our mark. For impurities of all sorts it missed our pass mark in Ge, since it lacked over a fifth of the levels and it often mistook the change from one guest to another: 29 levels were 24% of the gap off on average, and mostly too high. The tests of the method as it's run here weren't blind: the calculation, and our rules for which values count, were refined after results on those cases had been seen, though nothing was fitted to them. Formation energies were checked only for 8 interstitial 3d metals in Si, and were 0.43 eV (16%) from measured ones on average, and mostly too low.", "formation_energies": "They are VASP's, all raised by 0.02 eV, which is our DFT code's difference from it on single points at a charge of +2, each with its own elements. That is because VASP's PAW files here are lighter."}, "values": {"host_band_gap_in_HSE06_eV": 0.72, "stable_charges": [2, 1, 0], "further_charges_may_be_stable": true, "transition_levels": [{"charges": "+2/+1", "rests_on": "a hydrogen-like model with r²SCAN's band mass", "above_valence_band_eV": 0.72, "below_conduction_band_eV": 0.0, "kind": "shallow donor"}, {"charges": "+1/0", "rests_on": "a hydrogen-like model with r²SCAN's band mass", "above_valence_band_eV": 0.72, "below_conduction_band_eV": 0.0, "kind": "shallow donor"}], "formation_energy_with_fermi_level_at_valence_band_top_eV": {"+2": -0.91, "+1": -0.19, "0": 0.53}, "formation_energy_with_fermi_level_in_mid_gap_eV": -0.19, "growth_for_these_energies": {"favours_the_defect": "most", "chemical_potentials_from_elements_at_0_K_eV": {"Hf": -1.96, "Pb": 0.0}, "in_equilibrium_with": ["elemental Pb", "solid HfSe₂ from the Materials Project"]}}, "bader_charges": {"method": "Bader's partition of r²SCAN+rVV10's density in our DFT code, on VASP's structures and spins, in units of e. They are usually much smaller than formal charges.", "by_the_cell's_charge": {"+2": {"guest": 2.1, "atom_that_it_replaces": 0.96, "nearest_neighbours": [{"element": "Se", "count": 6, "mean_charge": -1.01, "in_the_perfect_crystal": -0.96}]}}}, "second_code": {"method": "Our DFT code repeated the stable states in r²SCAN+rVV10 as single points on VASP's structures and spins, with its own PAW files and its own energies of the elements. It then searched each for a lower electronic state, with the spin free and the atoms held. The structures, the band edges, any change in a larger supercell and any hydrogen-like estimate are taken from the first calculation, so those aren't checked.", "formation_energy_from_the_elements_in_mid_gap": {"VASP_eV": -2.18, "dft_eV": -2.15, "difference_as_percent": 1.0}, "search_by_charge": {"+2": "It found no state more than 0.05 eV lower."}}}, "HSE06": {"method": {"name": "HSE06 supercell at one k-point, with the atoms relaxed from where r²SCAN+rVV10 left them after a search in PBEsol, and corrected for its size, with r²SCAN+rVV10's changes of energy in a larger supercell of 128 atoms at four k-points", "program": "Our DFT code, after the semilocal runs in VASP 6.6.1, with our own scripts for the search, the relaxations and the size correction", "known_error": "As it's run here, against 33 measured levels of 4d and 5d metals on a site (21 in Si or Ge), this method was 0.12 eV off on average, or 10% of the gap (32% at worst), and mostly too high, where guessing mid-gap is 26% off. Any that it didn't find in the gap (6) count as at its edge. That passed our mark. For impurities of all sorts it missed our pass mark in Ge, since it lacked over a fifth of the levels and it often mistook the change from one guest to another: 30 levels were 24% of the gap off on average, and mostly too high. The tests of the method as it's run here weren't blind: the calculation, and our rules for which values count, were refined after results on those cases had been seen, though nothing was fitted to them."}, "values": {"host_band_gap_eV": 0.72, "stable_charges": [2, 1, 0], "further_charges_may_be_stable": true, "transition_levels": [{"charges": "+2/+1", "rests_on": "a hydrogen-like model with r²SCAN's band mass", "above_valence_band_eV": 0.72, "below_conduction_band_eV": 0.0, "kind": "shallow donor"}, {"charges": "+1/0", "rests_on": "a hydrogen-like model with r²SCAN's band mass", "above_valence_band_eV": 0.72, "below_conduction_band_eV": 0.0, "kind": "shallow donor"}]}}, "DD-RSH-CAM": {"method": {"name": "DD-RSH-CAM supercell at one k-point, with the atoms relaxed from where r²SCAN+rVV10 left them after a search in PBEsol, and corrected for its size, with r²SCAN+rVV10's changes of energy in a larger supercell of 128 atoms at four k-points", "program": "Our DFT code, after the semilocal runs in VASP 6.6.1, with our own scripts for the search, the relaxations and the size correction", "known_error": "As it's run here, against 31 measured levels of 4d and 5d metals on a site (21 in Si or Ge), this method was 0.17 eV off on average, or 13% of the gap (32% at worst), and mostly too high, where guessing mid-gap is 25% off. Any that it didn't find in the gap (6) count as at its edge. That passed our mark. It gave no value for 2 more. For impurities of all sorts it missed our pass mark in Ge, since it lacked over a fifth of the levels and it often mistook the change from one guest to another: 30 levels were 23% of the gap off on average, and mostly too high. The tests of the method as it's run here weren't blind: the calculation, and our rules for which values count, were refined after results on those cases had been seen, though nothing was fitted to them."}, "values": {"host_band_gap_eV": 0.54, "stable_charges": [2, 1, 0], "further_charges_may_be_stable": true, "transition_levels": [{"charges": "+2/+1", "rests_on": "a hydrogen-like model with r²SCAN's band mass", "above_valence_band_eV": 0.54, "below_conduction_band_eV": 0.0, "kind": "shallow donor"}, {"charges": "+1/0", "rests_on": "a hydrogen-like model with r²SCAN's band mass", "above_valence_band_eV": 0.54, "below_conduction_band_eV": 0.0, "kind": "shallow donor"}]}}}, "agreement": "The functionals r²SCAN+rVV10, HSE06 and DD-RSH-CAM agree that this defect can turn positive (a donor level), and that it is stable at a charge of +2, +1 and 0. A level counts here however deep it is, and needn't dope the crystal. Further charges may be stable in each. Of the levels that can be compared, (+2/+1) differs most: r²SCAN+rVV10, HSE06 and DD-RSH-CAM make it shallow by the same hydrogen-like model, and differ by under 1% of the gap. These results aren't independent: the hybrids start from r²SCAN+rVV10's structures and spins, or from each other's, and try no other charge, and r²SCAN+rVV10 takes HSE06's band edges.", "formation_energy_from_the_elements_in_mid_gap": {"about": "The guest comes from its element at 0 K, and any atom that it replaces returns to its own, so no compound limits their chemical potentials. The Fermi level is in the middle of HSE06's gap, and each method has its own lowest charge there. The elements have r²SCAN's structures and magnetic orders in each method, but for weak moments and moves worth under 0.05 eV, and any change that r²SCAN found in a larger supercell is added in each. Unless it's noted otherwise, the r²SCAN and rev-vdW-DF2 values are VASP's, shifted by our DFT code's difference from it on single points in r²SCAN. The HSE06 value comes from the same code and supercells as its levels, with no dispersion forces. The rev-vdW-DF2 value comes from single points in VASP on r²SCAN's structures and spins, at each charge within 0.5 eV of the lowest in r²SCAN. HSE06's and rev-vdW-DF2's formation energies haven't been checked against measurements. HSE06's value rests on elemental Hf, and a hybrid is poorly suited to a metal with partly filled d bands.", "r²SCAN+rVV10": {"program": "VASP, shifted towards our DFT code", "charge": 2, "energy_eV": -2.15}, "HSE06": {"program": "our DFT code", "charge": 2, "energy_eV": -2.41, "by_charge_with_fermi_level_at_valence_band_top_eV": {"+2": -3.13}}, "rev-vdW-DF2": {"program": "VASP, shifted towards our DFT code", "charge": 2, "energy_eV": -1.93}, "agreement": {"on_the_sign": "they agree", "spread_eV": 0.48, "spread_as_percent_of_the_mean_size": 22}}, "explaining_quantities": {"about": "These are for the first supercell, and the charges that came out stable, except those whose energy is only an estimate. Each functional relaxes from the last one's structure, and stops once it's predicted to gain under 8 meV more (16 in r²SCAN, after its first step), so distances may be a few hundredths of an Å off its own minimum, or still the last one's. One k-point can split bonds that should be equal, by as much as 6% for a soft centre in a narrow gap, and so a splitting of that size doesn't show a real distortion. A guest's move off its site may be false too. Orbitals are Kohn–Sham ones at the supercell's one k-point, which misses the band edges, and count from that functional's own valence-band top with no correction for the cell's charge, so they aren't transition levels. The nearest atoms needn't all be bonded.", "host_band_edges_on_r²SCAN+rVV10's_structure_with_the_mean_potentials_aligned": {"r²SCAN+rVV10": {"valence_band_top_eV": 0.0, "conduction_band_bottom_eV": 0.57}, "HSE06": {"valence_band_top_eV": -0.12, "conduction_band_bottom_eV": 0.6}}, "host_static_permittivity_in_r²SCAN_principal_values": [215.4, 215.4, 215.4], "r²SCAN+rVV10": {"moments_and_shares": "within VASP's atomic spheres", "nearest_atoms_of_the_replaced_atom_Å": {"Se": [3.07, 3.07, 3.07, 3.07, 3.07, 3.07]}, "by_charge": {"+2": {"no_atom_moved_in_this_functional": true, "nearest_atoms_Å": {"Se": [2.68, 2.69, 2.73, 2.73, 2.73, 2.73]}, "guest_off_its_site_Å": 0.01, "largest_move_of_a_host_atom_Å": 0.39, "the_cell's_moment_μB": 0, "highest_filled_orbital": {"eV": -0.44, "percent_on_the_guest": 2}, "lowest_empty_orbital": {"eV": 0.94, "percent_on_the_guest": 3}}}}, "HSE06": {"moments_and_shares": "Hirshfeld's and Voronoi's, in our DFT code", "nearest_atoms_of_the_replaced_atom_Å": {"Se": [3.07, 3.07, 3.07, 3.07, 3.07, 3.07]}, "by_charge": {"+2": {"nearest_atoms_Å": {"Se": [2.7, 2.71, 2.75, 2.75, 2.75, 2.75]}, "guest_off_its_site_Å": 0.01, "largest_move_of_a_host_atom_Å": 0.37, "the_cell's_moment_μB": 0, "highest_filled_orbital": {"eV": -0.48, "percent_on_the_guest": 1}, "lowest_empty_orbital": {"eV": 1.12, "percent_on_the_guest": 1}}}}, "DD-RSH-CAM": {"moments_and_shares": "Hirshfeld's and Voronoi's, in our DFT code", "nearest_atoms_of_the_replaced_atom_Å": {"Se": [3.07, 3.07, 3.07, 3.07, 3.07, 3.07]}, "by_charge": {"+2": {"nearest_atoms_Å": {"Se": [2.71, 2.72, 2.75, 2.75, 2.75, 2.75]}, "guest_off_its_site_Å": 0.0, "largest_move_of_a_host_atom_Å": 0.36, "the_cell's_moment_μB": 0, "highest_filled_orbital": {"eV": -0.51, "percent_on_the_guest": 2}, "lowest_empty_orbital": {"eV": 0.94, "percent_on_the_guest": 1}}}}}, "structure": {"host": {"relaxed_in": "r²SCAN+rVV10", "relaxed_by": "our DFT code", "cell": {"a": 6.141}, "sites": [["Pb", "4a", 0, 0, 0], ["Se", "4b", 0.5, 0.5, 0.5]], "starting_structure": "a measured one from the Crystallography Open Database"}, "defect_in_r²SCAN+rVV10": {"supercell_vectors_Å": [[9.211, 0.0, -9.211], [0.0, 9.211, -9.211], [9.211, 9.211, 0.0]], "the_16_nearest_atoms_from_the_guest_by_charge_Å": {"+2": [["Se", 0.0, -2.68, 0.0], ["Se", 0.0, 2.69, 0.0], ["Se", 2.73, 0.0, -0.01], ["Se", 0.01, 0.01, -2.73], ["Se", -0.01, 0.0, 2.73], ["Se", -2.73, 0.01, 0.02], ["Pb", 0.0, -3.07, -3.06], ["Pb", -3.07, -3.07, 0.01], ["Pb", 3.08, -3.07, 0.01], ["Pb", 0.0, 3.09, -3.06], ["Pb", 3.07, 3.09, 0.01], ["Pb", 0.01, -3.07, 3.08], ["Pb", 0.01, 3.08, 3.07], ["Pb", -3.07, 3.09, 0.0], ["Pb", -3.09, 0.01, -3.08], ["Pb", 3.09, 0.01, -3.08]]}}}, "notes": {"on all the methods": ["Charges from +2 to 0 were calculated, in a supercell of 54 atoms whose images lie 13.0 Å apart. There, at one mean-value k-point, away from Γ, VASP relaxed 13 defect structures with PBEsol, and then, with r²SCAN+rVV10, the best at each charge that the defect held. A relaxation stops, often at its first step in the second functional, once it is predicted to gain under 4 meV more in the first or 8 meV in the second (16 after its first step), and that gain is counted. One that runs out of steps may have up to 50 meV left. The size correction (after Kumagai and Oba) uses a static permittivity of over 200. Of the structures in PBEsol, 4 began from random distortions, at a charge of +2. Where PBEsol left other forms near the best there, the lowest few were relaxed in r²SCAN+rVV10 too. That stage found no clearly lower state that is counted.", "Only the nearest neighbours are listed, so longer bonds may be left out.", "Every value leaves out spin–orbit coupling, which in r²SCAN+rVV10 narrows the host's gap by 0.54 eV (95%). It is strong in the 5d shell of Hf, so any level or spin that involves that shell is less sure.", "The host was relaxed with its symmetry kept. On a coarser k-mesh that both codes took, VASP's gap with the supercell's PAW files differs from our DFT code's in HSE06 by +0.020 eV (+2.7%), and in DD-RSH-CAM by +0.061 eV (+11.4%). The conduction-band bottom is set by our DFT code's gap, so depths below it from VASP's cells would change by as much against VASP's own.", "DD-RSH-CAM's share of exact exchange comes from the electronic permittivity in r²SCAN, and wasn't made self-consistent. Fitted to the screening in the random-phase approximation on r²SCAN's bands, its inverse range is 1.19 Å⁻¹.", "Spin–orbit coupling closes the host's gap in r²SCAN, or nearly does, and may invert its bands, so that gap's change may understate how far the edges move.", "The search can still miss a lower structure. In 91 settled defects of a random sample, twelve further random starting structures at each charge that they held lowered the least energy at some Fermi level by over 0.1 eV in 11, in r²SCAN's first supercell. The median of those falls was 0.4 eV (17% of the gap), and the largest 1.9 eV. Counting unstable charges too, 27 of 424 states fell by over 0.1 eV. This record's values include no such further random structures.", "To scale any error here, 0.1 eV is 14% of this crystal's gap in HSE06. The tests and other runs of ours that the methods' notes cite mostly used earlier builds of the programs."], "on r²SCAN+rVV10": ["Aligned by the mean electrostatic potential, HSE06's valence-band top lies 0.12 eV below r²SCAN+rVV10's, and its conduction-band bottom 0.03 eV above r²SCAN+rVV10's, whose gap is 0.57 eV with the supercell's settings. Unless it is said below, a deep level stays put while those edges move, so its depth changes by that edge's shift.", "With r²SCAN+rVV10, VASP also relaxed the states that are stable or nearly so in a larger supercell, of 128 atoms whose images lie 17.4 Å apart, and corrected them likewise. That changed their energies by +0.05 eV at +2. In that cell they and the perfect crystal were last relaxed with four k-points in place of one, which by itself changed their energies by up to 0.03 eV. The results include those changes, while the structures are the first cell's. Any other charge takes the change of the nearest one that was repeated. Counting from the valence-band top, the first cell alone gave (+2/+1) shallow, under 0.01 eV from the conduction-band bottom by a hydrogen-like model; (+1/0) shallow, under 0.01 eV from the conduction-band bottom by a hydrogen-like model.", "The level (+2/+1) is shallow: no deeper state of its electron was found by a search that began in PBEsol, and a hydrogen-like model with a calculated band mass of 0.17 free-electron masses binds it by under 0.01 eV. The level (+1/0) is shallow: no deeper state of its electron was found by a search that began in PBEsol, and a hydrogen-like model with a calculated band mass of 0.17 free-electron masses binds it by under 0.01 eV.", "At a charge of +2, it has 6 Se at 2.68 to 2.73 Å, where Pb had 6 Se at 3.07 Å.", "Where Hf has a partly filled d or f shell, its levels are less sure, since r²SCAN misplaces such a shell. No run was made at a negative charge, since the search stops where PBEsol shows no level of the defect's own for more electrons, so such a state isn't ruled out.", "With the Fermi level less than 0.46 eV above the valence-band top its energy is below zero, so it would form until it had pushed the Fermi level back.", "The chemical potentials rest on energies at 0 K in r²SCAN+rVV10, by our DFT code, of the elements, the host and any competing phases, each relaxed within its symmetry and searched for lower magnetic states in small cells. Those phases were picked from lists of known and predicted crystals by earlier calculations and learned potentials' estimates, so one may have been missed. Unmeasured cells that seem to be only the host with a little of the guest weren't counted."], "on HSE06": ["Our DFT code then relaxed the perfect cell and two of the defect's structures in HSE06, on the same lattice but without dispersion forces. The perfect cell's atoms hardly moved. The valence-band top is the perfect cell's highest level, moved by HSE06's step from its k-point to the true top, and the gap of 0.7 eV is HSE06's by our DFT code.", "At each structure's end our DFT code searched for a lower electronic state, with the net spin free. The atoms were held in that search, so it can miss a state that is lower only once they have moved. For the states that count it found none more than 0.03 eV lower.", "With r²SCAN+rVV10, VASP also relaxed the states that are stable or nearly so in a larger supercell, of 128 atoms whose images lie 17.4 Å apart, and corrected them likewise. That changed their energies by +0.05 eV at +2. In that cell they and the perfect crystal were last relaxed with four k-points in place of one, which by itself changed their energies by up to 0.03 eV. HSE06 wasn't run in that cell, and its energies at those charges are given the same changes. Any other charge takes the change of the nearest one that was repeated.", "As the Fermi level rises through the gap, the defect's charge goes from +2 to +1, then 0. (+2/+1) is shallow: no deeper state of its electron was found, and a hydrogen-like model with a calculated band mass of 0.17 free-electron masses binds it by under 0.01 eV. (+1/0) is shallow: no deeper state of its electron was found, and a hydrogen-like model with a calculated band mass of 0.17 free-electron masses binds it by under 0.01 eV. No negative state was found to be stable in the gap.", "Counting from the valence-band top, the study from r²SCAN+rVV10's energies, in the same gap, has (+2/+1) shallow, under 0.01 eV from the conduction-band bottom by a hydrogen-like model; (+1/0) shallow, under 0.01 eV from the conduction-band bottom by a hydrogen-like model.", "At a charge of +2, it has 6 Se at 2.70 to 2.75 Å, where Pb had 6 Se at 3.07 Å.", "In HSE06 some of the charge is in a band at a charge of +1, so that state is left out.", "The defect's own relaxation in HSE06 gained 0.00 eV at +2.", "Where Hf has a partly filled d or f shell, its levels are less sure, since its starting structures and spins come from semilocal functionals, and a hybrid too can misplace such a shell. No run was made at a negative charge, since the search stops where PBEsol shows no level of the defect's own for more electrons, so such a state isn't ruled out.", "These further numbers aren't settled. A state at a charge of +1 isn't counted, since some of the charge is in a band. If it is counted, then by HSE06's own states, at +2 and +1, (+2/+1) lies 0.28 eV inside the conduction band. The energy of so spread an electron depends on the cell. At its one k-point, the perfect crystal's lowest empty level lies 0.36 eV above the conduction-band bottom, and the electron gains up to 0.08 eV by exchange with itself.", "A shallow level's depth isn't the hybrid's own, since the model takes the mass and permittivity that the study in r²SCAN used."], "on DD-RSH-CAM": ["Our DFT code then relaxed the perfect cell and two of the defect's structures in DD-RSH-CAM, on the same lattice but without dispersion forces. The perfect cell's atoms hardly moved. The valence-band top is the perfect cell's highest level, moved by DD-RSH-CAM's step from its k-point to the true top, and the gap of 0.5 eV is DD-RSH-CAM's by our DFT code. DD-RSH-CAM's share of exact exchange falls from 100% at short range to 6% at long range, which is the inverse of the crystal's electronic permittivity, and is half way between at 0.4 Å.", "At each structure's end our DFT code searched for a lower electronic state, with the net spin free. The atoms were held in that search, so it can miss a state that is lower only once they have moved. For the states that count it found none more than 0.03 eV lower.", "With r²SCAN+rVV10, VASP also relaxed the states that are stable or nearly so in a larger supercell, of 128 atoms whose images lie 17.4 Å apart, and corrected them likewise. That changed their energies by +0.05 eV at +2. In that cell they and the perfect crystal were last relaxed with four k-points in place of one, which by itself changed their energies by up to 0.03 eV. DD-RSH-CAM wasn't run in that cell, and its energies at those charges are given the same changes. Any other charge takes the change of the nearest one that was repeated.", "As the Fermi level rises through the gap, the defect's charge goes from +2 to +1, then 0. (+2/+1) is shallow: no deeper state of its electron was found, and a hydrogen-like model with a calculated band mass of 0.17 free-electron masses binds it by under 0.01 eV. (+1/0) is shallow: no deeper state of its electron was found, and a hydrogen-like model with a calculated band mass of 0.17 free-electron masses binds it by under 0.01 eV. No negative state was found to be stable in the gap.", "Counting from the valence-band top, the study from r²SCAN+rVV10's energies, in HSE06's gap of 0.7 eV, has (+2/+1) shallow, under 0.01 eV from the conduction-band bottom by a hydrogen-like model; (+1/0) shallow, under 0.01 eV from the conduction-band bottom by a hydrogen-like model.", "At a charge of +2, it has 6 Se at 2.71 to 2.75 Å, where Pb had 6 Se at 3.07 Å.", "In DD-RSH-CAM some of the charge is in a band at a charge of +1, so that state is left out.", "The defect's own relaxation in DD-RSH-CAM gained 0.00 eV at +2.", "Where Hf has a partly filled d or f shell, its levels are less sure, since its starting structures and spins come from semilocal functionals, and a hybrid too can misplace such a shell. No run was made at a negative charge, since the search stops where PBEsol shows no level of the defect's own for more electrons, so such a state isn't ruled out.", "These further numbers aren't settled. A state at a charge of +1 isn't counted, since some of the charge is in a band. If it is counted, then by DD-RSH-CAM's own states, at +2 and +1, (+2/+1) lies 0.28 eV inside the conduction band. The energy of so spread an electron depends on the cell. At its one k-point, the perfect crystal's lowest empty level lies 0.36 eV above the conduction-band bottom, and the electron gains up to 0.10 eV by exchange with itself.", "A shallow level's depth isn't the hybrid's own, since the model takes the mass and permittivity that the study in r²SCAN used."]}, "run_times": ["HSE06 single point, with a search for lower states, in our DFT code (54 atoms): 208 s on 8 vCPUs (AMD EPYC).", "HSE06 relaxation, with a search for lower states, in our DFT code, 3 runs (54 atoms): 107 to 1,586 s each on 8 vCPUs (AMD EPYC, Intel Xeon).", "HSE06 band edges of the host in our DFT code (2 atoms): 6 s on 16 vCPUs (AMD EPYC).", "DD-RSH-CAM single point, with a search for lower states, in our DFT code (54 atoms): 393 s on 8 vCPUs (AMD EPYC).", "DD-RSH-CAM relaxation, with a search for lower states, in our DFT code, 3 runs (54 atoms): 129 to 730 s each on 8 vCPUs (AMD EPYC, Intel Xeon).", "DD-RSH-CAM band edges of the host in our DFT code (2 atoms): 6 s on 16 vCPUs (AMD EPYC).", "HSE06 single point of a reference in our DFT code, 2 runs (1 to 2 atoms): 15 to 21 s each on 8 vCPUs (AMD EPYC).", "r²SCAN+rVV10 single point, with a search for lower states, in our DFT code, 2 runs (54 atoms): 60 to 80 s each on 8 vCPUs (AMD EPYC).", "r²SCAN+rVV10 single point of a reference in our DFT code, 2 runs (1 to 2 atoms): 4 to 7 s each on 8 vCPUs (AMD EPYC)."]}